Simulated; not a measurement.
{"formula": "NaCoVSe3", "space_group": "P2_1/m", "property": "orbital make-up of the electronic states", "method": {"name": "r²SCAN, with Löwdin's projections of the states", "program": "our DFT code", "known_error": "In our tests on 61 crystals, our DFT code and VASP agreed within 0.05 eV on a centre and 1 point on a share nine times in ten, but another choice of orbitals often changes a share by 10 to 60% of itself, and typically moves a centre by 0.1 eV, or by 0.3 for an early metal's d and 0.7 for a metal's p."}, "notes": ["Our DFT code projects the states on free atoms' orbitals, made orthogonal by Löwdin's method, and our own script averages over energy, so counts and shares are approximate.", "A shell's centre is the mean energy of the middle 80% of its filled states, over all its element's atoms, and its marks are the means around their 10% and 90% points. Its count includes its share of the bonds, so a formally empty shell has one too.", "Energies are from the Fermi level, and states are counted down to −12 eV, or −17 for V 3d and Se 4p. A shell may have gaps between its marks, so its centre is a mean and needn't be a level. Weight in a distant band can pull a mark far out, and the centre too.", "Densities of states are of both spins, and are converged to about 5%, except beside narrow peaks and in dips. Those at the Fermi level are averaged over about 0.1 eV, so beside a steep edge they take in its tail.", "The rest of the states lies in shells that aren't named, such as most elements' outer s, or in no orbital, as between the atoms. Most metals' empty p shells aren't projected on, so their neighbours' counts and shares take in part of that weight.", "These states are calculated without spin–orbit coupling, which would split Se 4p.", "The remaining notes are on the crystal's structure and ground state.", "Without a U, r²SCAN can turn an insulating sulfide or selenide with moments into a metal, as r²SCAN did GaV₄S₈ in our tests, though most such metals had no gap in HSE06 either.", "r²SCAN can give a metal moments that are too large, or that the real one lacks, and can choose the wrong order."], "structure": {"cell": {"a": 7.782, "b": 3.595, "c": 9.317, "beta": 110.21}, "sites": [["Na", "2e", 0.2558, 0.25, 0.2287], ["Co", "2e", 0.4233, 0.25, 0.8985], ["V", "2e", 0.8107, 0.25, 0.3335], ["Se", "2e", 0.4084, 0.25, 0.6434], ["Se", "2e", 0.7506, 0.25, 0.0462], ["Se", "2e", 0.9422, 0.25, 0.6316]], "relaxed_in": "r²SCAN", "starting_structure": "a calculated one from the Open Quantum Materials Database"}, "values": {"filled_shells": {"Co 3d": {"electrons_per_atom": 7.6, "centre_eV": -2.48, "lower_mark_eV": -4.6, "upper_mark_eV": -0.6}, "V 3d": {"electrons_per_atom": 3.7, "centre_eV": -2.03, "lower_mark_eV": -4.9, "upper_mark_eV": -0.5}, "Se 4p": {"electrons_per_atom": 4.7, "centre_eV": -3.2, "lower_mark_eV": -5.2, "upper_mark_eV": -1.0}}, "states_at_the_fermi_level_per_eV_per_atom": 0.27, "mean_states_per_eV_per_atom_in_ranges_from_the_fermi_level": {"−1.5 to 0 eV": 0.78, "−0.3 to 0 eV": 0.42, "0 to 0.3 eV": 0.28, "0 to 1.5 eV": 0.4}, "shares_at_the_fermi_level_percent": {"V 3d": 37, "Se 4p": 33, "Co 3d": 27, "the rest": 3}, "states_at_the_fermi_level_per_eV_per_atom_of_its_element": {"Co 3d": 0.44, "V 3d": 0.6, "Se 4p": 0.18}}, "ground_state": {"method": "r²SCAN", "program": "our DFT code", "energy_above_hull_meV_per_atom": 24, "magnetic_order": "ferrimagnetic"}, "notes_on_the_results": {"notes": ["Within 1.5 eV of the Fermi level the density of states, per eV and atom and averaged over about 0.1 eV, is highest (1.26) at −1.05 eV. It stays above half of that from −1.48 to −0.48 eV. Within 1.5 eV of the Fermi level it is lowest (0.11) at +0.65 eV."]}, "run_times": {"this_property": ["Our DFT code, r²SCAN single point with density of states (12 atoms, 200 k-points, 1,296-point k-mesh for the density of states, spin-polarised): 6.5 min on 16 vCPUs (Intel Xeon)."]}}